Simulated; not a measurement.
{"formula": "Tl2ScGaI6", "space_group": "R3", "property": "electric field gradients and quadrupole couplings", "method": {"name": "r²SCAN+rVV10", "program": "dft", "known_error": "In our tests on 74 crystals, 83 quadrupole couplings of various elements lay typically 10% from the measured ones, and within 25% four times in five, though small ones can be far off."}, "notes": ["The gradients are for atoms at rest. Vzz is the tensor's principal value of largest size. A coupling is the size of eQVzz/h, for the isotope's tabulated quadrupole moment Q (Stone, IAEA, INDC(NDS)-0833, 2021). A site's number counts its element's sites in the structure's order.", "Spin–orbit coupling is left out, which can move the gradients at and beside Tl and I. In our tests it moved some heavy elements' by next to nothing, and Bi's in Bi₂Se₃ by over half.", "We haven't compared a gradient at Tl1 and Tl2 with measurement, so the known error doesn't cover it.", "The remaining notes are on the crystal's structure and ground state.", "The gap of a halide in r²SCAN+rVV10 is typically 25 to 35% too narrow, by our tests."], "structure": {"cell": {"a": 8.334, "c": 19.922}, "sites": [["Tl", "3a", 0, 0, 0], ["Tl", "3a", 0, 0, 0.4844], ["Sc", "3a", 0, 0, 0.705], ["Ga", "3a", 0, 0, 0.21], ["I", "9b", 0.0203, 0.4193, 0.4525], ["I", "9b", 0.0819, 0.7191, 0.2863]], "relaxed_in": "r²SCAN+rVV10", "starting_structure": "a calculated one from the Alexandria database"}, "values": {"sites": {"Tl1": {"Vzz_1e21_V_per_m2": 4.93, "asymmetry": 0.0}, "Tl2": {"Vzz_1e21_V_per_m2": 5.69, "asymmetry": 0.0}, "Sc": {"Vzz_1e21_V_per_m2": 0.159, "asymmetry": 0.0, "isotope": "45Sc", "quadrupole_coupling_size_MHz": 0.844, "highest_NQR_line_MHz": 0.181}, "Ga": {"Vzz_1e21_V_per_m2": 0.6, "asymmetry": 0.0, "isotope": "69Ga", "quadrupole_coupling_size_MHz": 2.49, "highest_NQR_line_MHz": 1.25}, "I1": {"Vzz_1e21_V_per_m2": 19.2, "asymmetry": 0.39, "Vzz_axis": "towards a neighbouring Sc", "isotope": "127I", "quadrupole_coupling_size_MHz": 319, "highest_NQR_line_MHz": 93.0}, "I2": {"Vzz_1e21_V_per_m2": 18.9, "asymmetry": 0.38, "Vzz_axis": "at 12° to its shortest bond (to Sc)", "isotope": "127I", "quadrupole_coupling_size_MHz": 315, "highest_NQR_line_MHz": 92.0}}}, "ground_state": {"method": "r²SCAN+rVV10", "program": "dft", "energy_above_hull_meV_per_atom": 72, "magnetic_order": "none"}, "notes_on_the_results": {"notes": ["By Löwdin's projections, I1's p orbital along the axis of Vzz holds 1.68 electrons, and the two across it 1.81 each on average; I2's p orbital along the axis of Vzz holds 1.67 electrons, and the two across it 1.80 each on average. These counts move charge from anions to cations, so they compare only between sites with like neighbours, and to about 0.03 electron. In our tests an imbalance of under 0.2 electron followed the gradient poorly."]}, "run_times": {"this_property": ["r²SCAN+rVV10 single point with electric field gradients (10 atoms, 98 k-points): 49 s on 4 vCPUs (Intel Xeon).", "r²SCAN+rVV10 single point (10 atoms, 98 k-points): 60 s on 4 vCPUs (Intel Xeon).", "Together these used 7.3 vCPU-minutes."]}}